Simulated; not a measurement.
{"title": "Ligand exchange on a hydrogen-ended face, on Si(110), with one H on each top Si atom: HfCl₄ binds at Si–H and loses Cl as HCl", "sort": "ligand exchange on a hydrogen-ended face", "process": "Steps of this sort occur in a precursor's half-cycle of atomic layer deposition. These molecules and this surface are one of many combinations that were calculated for comparison, and need not be a working process.", "equation": "Si–H* + HfCl₄ → Si–HfCl₃* + HCl", "notation": "A star marks what is bound to the surface.", "surface": "Si(110), with one H on each top Si atom", "molecules": ["HfCl₄, hafnium tetrachloride", "HCl, hydrogen chloride"], "series": [{"series": "on several surfaces: HfCl₄ binds at X–H and loses Cl as HCl", "what_changes": "the surface", "here": "Si(110), with one H on each top Si atom"}, {"series": "on Si(110), with one H on each top Si atom: MCl₄ binds at Si–H and loses Cl as HCl", "what_changes": "the central atom M", "here": "Hf"}, {"series": "on Si(110), with one H on each top Si atom: HfL₄ binds at Si–H and loses L as HL", "what_changes": "the ligand L", "here": "Cl"}], "method": {"slab": "The slab was cut from the bulk crystal, with 5 atomic layers and an H-capped back. The lowest layer and its H are held. The cell has r²SCAN+rVV10's own lattice constants. For this record DFT relaxed all but the 24 held atoms of the slab's 84 (Si₆₀H₂₄), in a periodic cell of 11.53 by 10.87 Å at 90° (1.25 nm²) that is 27.5 Å high.", "dft": "Plane-wave PAW DFT in our DFT code, with a cutoff of 510 eV (around which the plane waves fade out), a 2×2 mesh of k-points shifted from Γ by 0.5 and 0.5 of a step, Gaussian smearing of 0.01 eV and a dipole correction. Each gas is one molecule in a box, at the same cutoff. Structures were converged on r²SCAN+rVV10's own forces, to 0.03 eV/Å unless a doubt says otherwise, by our optimiser, in which a learned potential only chooses the next point. Each energy is then a single point with a search for lower electronic states, magnetic ones included. The values in HSE06-D3(BJ), rev-vdW-DF2, RPBE and ωB97M-V are such single points on r²SCAN+rVV10's structures, and not those methods' own minima or saddles. RPBE has no dispersion term, so can put a state that dispersion binds, as it does a large adsorbed molecule, far too high.", "search": "Paths were searched with the potential PET-MAD (PET-MAD-S 1.6, learned from r²SCAN without spin), with D3(BJ) added. From 2 choices of reacting atoms it relaxed 218 poses with the bonds half made, tried to climb from 30 of them to saddles, and drove the bonds from 20 other starts, and found 41 paths, repeats included. A second learned potential made 142 further searches for saddles and relaxed 200 poses of the adsorbed gas. 5 of the lowest paths were then tried in DFT. The record gives one that runs downhill from the gas if there is one, and otherwise the lowest, preferring those without side reactions. Each saddle has a negative curvature in DFT, and was followed down on both sides. A lower path, or another reaction altogether, may exist. Any barrier between the gas and the path's start wasn't searched for in DFT.", "zero_point_terms": "They are harmonic, from the vibrations of 12 atoms at and around the reacting bonds, with all the others held. Each is for r²SCAN+rVV10's own states, and needn't suit a method whose value is between others.", "warnings": "The optimiser's points go through the program's interface for dynamics, which can warn of a trajectory's energy whenever the search jumps to an unrelated structure. A real change of electronic state at a given structure shows against its single point, and is then listed as a doubt."}, "known_errors": ["This sort of step hasn't been checked against measurements. Where 17 of our saddles' energies from the gas were set against experiments, mostly for small molecules on silicon and metals, r²SCAN+rVV10 was off by 0.38 eV on average (70% of their mean size), and too low in 16. On the same structures the error was 0.30 eV (55%) in rev-vdW-DF2, 0.28 eV (51%) in RPBE.", "In 97 random steps of this kind, searched with one potential, a second search with twice the tries found a path more than 0.1 eV lower, or one with no barrier, in 16, where barriers averaged 0.9 eV. Three slower ones hadn't ended, and neither search can find a mechanism that wasn't among its routes.", "On our structures, mostly of non-metals, VASP's single points repeated 133 of r²SCAN+rVV10's barriers to 0.008 eV on average (1% of their mean size), and 159 reaction energies to 0.012 eV (1%). A finer k-mesh moved such values by under 0.01 eV on average (under 1%), and by 0.17 eV at most.", "Energies are electronic ones, extrapolated to no smearing, with no zero-point, thermal or entropy terms and no spin–orbit coupling. They hold for this slab and coverage, and the slab's size wasn't varied for this case."], "reacting_bonds": {"site_and_mechanism": "at a SiH bonded to three Si, with that group's own hydrogen", "bonds_to_form": ["H76–Cl86", "Hf85–Si52"], "bonds_to_break": ["Si52–H76"], "bonds_free_to_break_or_stay": ["Hf85–Cl86"]}, "outcome": "Two saddles were found on the path.", "values": [{"quantity": "barrier", "definition": "The energy of saddle 1 less that of the adsorbed complex. It's the path's largest rise from a minimum to a later saddle. The path itself starts 0.13 eV above the latter, and no barrier between those two was calculated.", "eV": {"r²SCAN+rVV10": 2.1, "HSE06-D3(BJ)": 1.98, "rev-vdW-DF2": 2.06, "RPBE": 2.39, "ωB97M-V": 2.21}, "agreement": "The slab's 4 methods with dispersion span 0.23 eV, or 11% of r²SCAN+rVV10's value.", "zero_point_term_to_add_eV": {"r²SCAN+rVV10": -0.04}}, {"quantity": "saddle's energy from the gas", "definition": "The energy of saddle 1 less that of the reactants apart. It's negative where the saddle lies below the gas's level.", "eV": {"r²SCAN+rVV10": 1.73, "HSE06-D3(BJ)": 1.45, "rev-vdW-DF2": 1.71, "RPBE": 2.65, "ωB97M-V": 1.75}, "agreement": "The slab's 4 methods with dispersion agree on the sign, and span 0.30 eV, or 17% of r²SCAN+rVV10's value. RPBE, without dispersion, has the same sign as r²SCAN+rVV10.", "zero_point_term_to_add_eV": {"r²SCAN+rVV10": -0.03}}, {"quantity": "reverse barrier", "definition": "The energy of saddle 1 less that of the path's end. It's the largest such rise on the way back from the path's end.", "eV": {"r²SCAN+rVV10": 0.32, "HSE06-D3(BJ)": 0.37, "rev-vdW-DF2": 0.35, "RPBE": 0.57, "ωB97M-V": 0.38}, "agreement": "The slab's 4 methods with dispersion span 0.06 eV, or 19% of r²SCAN+rVV10's value.", "zero_point_term_to_add_eV": {"r²SCAN+rVV10": -0.01}}, {"quantity": "largest rise", "definition": "Each method's own largest rise from one state to a later one, between the reactants and the products, among the states that it calculated. In r²SCAN+rVV10 it's from the adsorbed complex to saddle 1.", "eV": {"r²SCAN+rVV10": 2.1, "HSE06-D3(BJ)": 1.98, "rev-vdW-DF2": 2.06, "RPBE": 2.65, "ωB97M-V": 2.21}, "agreement": "The slab's 4 methods with dispersion span 0.23 eV, or 11% of r²SCAN+rVV10's value.", "zero_point_term_to_add_eV": {"r²SCAN+rVV10": -0.04}}, {"quantity": "adsorption energy", "definition": "The energy of the adsorbed complex less that of the reactants apart. It's negative where the gas binds, before it reacts. Only places near the reacting sites were searched.", "eV": {"r²SCAN+rVV10": -0.37, "HSE06-D3(BJ)": -0.53, "rev-vdW-DF2": -0.35, "RPBE": 0.26, "ωB97M-V": -0.46}, "agreement": "The slab's 4 methods with dispersion agree on the sign, and span 0.18 eV, or 49% of r²SCAN+rVV10's value. RPBE, without dispersion, has the opposite sign to r²SCAN+rVV10.", "zero_point_term_to_add_eV": {"r²SCAN+rVV10": 0.01}}, {"quantity": "reaction energy", "definition": "The energy of the products apart less that of the reactants apart. It's negative where the step releases energy. The surface after was relaxed from this path's end, and may not be in its lowest form.", "eV": {"r²SCAN+rVV10": 1.62, "HSE06-D3(BJ)": 1.3, "rev-vdW-DF2": 1.54, "RPBE": 2.01, "ωB97M-V": 1.58}, "agreement": "The slab's 4 methods with dispersion agree on the sign, and span 0.32 eV, or 20% of r²SCAN+rVV10's value. RPBE, without dispersion, has the same sign as r²SCAN+rVV10.", "zero_point_term_to_add_eV": {"r²SCAN+rVV10": -0.04}}, {"quantity": "reaction energy before anything leaves", "definition": "The energy of the path's end less that of the reactants apart.", "eV": {"r²SCAN+rVV10": 1.42, "HSE06-D3(BJ)": 1.08, "rev-vdW-DF2": 1.35, "RPBE": 2.08, "ωB97M-V": 1.37}, "agreement": "The slab's 4 methods with dispersion agree on the sign, and span 0.34 eV, or 24% of r²SCAN+rVV10's value. RPBE, without dispersion, has the same sign as r²SCAN+rVV10.", "zero_point_term_to_add_eV": {"r²SCAN+rVV10": -0.02}}, {"quantity": "desorption energy of what leaves", "definition": "The energy of the products apart less that of the path's end. It includes the surface's relaxation afterwards, and no barrier to it was searched for.", "eV": {"r²SCAN+rVV10": 0.2, "HSE06-D3(BJ)": 0.22, "rev-vdW-DF2": 0.19, "RPBE": -0.07, "ωB97M-V": 0.21}, "agreement": "The slab's 4 methods with dispersion agree on the sign, and span 0.03 eV, or 15% of r²SCAN+rVV10's value. RPBE, without dispersion, has the opposite sign to r²SCAN+rVV10.", "zero_point_term_to_add_eV": {"r²SCAN+rVV10": -0.03}}], "rate_constants": {"about": "log₁₀ of rates in s⁻¹ over one saddle at one site, by harmonic transition-state theory. Each takes its method's energies, and r²SCAN+rVV10's quantum vibrations of the atoms that the zero-point terms cover, with those under 50 cm⁻¹ raised to that. The spread is that of the methods with dispersion. It isn't the whole error, since tunnelling, other paths, anharmonic motion and the other atoms' entropy are left out. None is given where a barrier is too low for the theory, or from a molecule that the method binds by under 3kT. They haven't been checked against measurements, and aren't rates of growth or etching.", "tables": [{"of": "From the gas over saddle 1. It's for a free site and an ideal gas at 1 Torr, and holds while adsorbed molecules mostly desorb again. None is given where they would mostly fill the site.", "rates": [{"celsius": 100, "log10_per_second": {"r²SCAN+rVV10": -22.4, "HSE06-D3(BJ)": -18.6, "rev-vdW-DF2": -22.0, "RPBE": -34.7, "ωB97M-V": -22.6}, "spread_in_decades": 4.0}, {"celsius": 200, "log10_per_second": {"r²SCAN+rVV10": -17.3, "HSE06-D3(BJ)": -14.3, "rev-vdW-DF2": -17.0, "RPBE": -27.0, "ωB97M-V": -17.4}, "spread_in_decades": 3.1}, {"celsius": 300, "log10_per_second": {"r²SCAN+rVV10": -13.9, "HSE06-D3(BJ)": -11.4, "rev-vdW-DF2": -13.6, "RPBE": -21.9, "ωB97M-V": -14.0}, "spread_in_decades": 2.6}, {"celsius": 400, "log10_per_second": {"r²SCAN+rVV10": -11.5, "HSE06-D3(BJ)": -9.4, "rev-vdW-DF2": -11.3, "RPBE": -18.3, "ωB97M-V": -11.6}, "spread_in_decades": 2.2}]}, {"of": "From the adsorbed complex over saddle 1. The molecule can desorb instead, so this doesn't rank gases by how readily they react.", "rates": [{"celsius": 100, "log10_per_second": {"r²SCAN+rVV10": -15.1, "HSE06-D3(BJ)": -13.5, "rev-vdW-DF2": -14.6, "RPBE": null, "ωB97M-V": -16.5}, "spread_in_decades": 3.0}, {"celsius": 200, "log10_per_second": {"r²SCAN+rVV10": -9.1, "HSE06-D3(BJ)": -7.9, "rev-vdW-DF2": -8.7, "RPBE": null, "ωB97M-V": -10.2}, "spread_in_decades": 2.3}, {"celsius": 300, "log10_per_second": {"r²SCAN+rVV10": -5.2, "HSE06-D3(BJ)": -4.2, "rev-vdW-DF2": -4.9, "RPBE": null, "ωB97M-V": -6.1}, "spread_in_decades": 1.9}, {"celsius": 400, "log10_per_second": {"r²SCAN+rVV10": -2.5, "HSE06-D3(BJ)": -1.6, "rev-vdW-DF2": -2.2, "RPBE": null, "ωB97M-V": -3.2}, "spread_in_decades": 1.6}]}, {"of": "Backwards from the path's end over saddle 1. The molecule can desorb instead, so this doesn't rank gases by how readily they react.", "rates": [{"celsius": 100, "log10_per_second": {"r²SCAN+rVV10": 7.4, "HSE06-D3(BJ)": 6.7, "rev-vdW-DF2": 6.9, "RPBE": null, "ωB97M-V": 6.6}, "spread_in_decades": 0.8}, {"celsius": 200, "log10_per_second": {"r²SCAN+rVV10": 8.3, "HSE06-D3(BJ)": 7.7, "rev-vdW-DF2": 7.9, "RPBE": null, "ωB97M-V": 7.6}, "spread_in_decades": 0.7}, {"celsius": 300, "log10_per_second": {"r²SCAN+rVV10": 8.8, "HSE06-D3(BJ)": 8.3, "rev-vdW-DF2": 8.5, "RPBE": null, "ωB97M-V": 8.3}, "spread_in_decades": 0.5}, {"celsius": 400, "log10_per_second": {"r²SCAN+rVV10": 9.2, "HSE06-D3(BJ)": 8.8, "rev-vdW-DF2": null, "RPBE": null, "ωB97M-V": 8.8}}]}]}, "notes": ["Where two minima follow each other on the path, the saddle between them wasn't located. They can differ in conformation or in bonding.", "A separate search over sites and conformers found no product of this equation alone that lies more than 0.05 eV below this path's."], "states": {"about": "All of these are r²SCAN+rVV10's, unless a key names another method. An atom's number is its place in the cell, and a bonded neighbour is any atom within about 1.3 times the sum of the covalent radii, which at a saddle can be a mere contact. Energies count from the surface before the step, with any arriving gas far away. An imaginary wavenumber is from DFT's curvature along a direction that the optimiser's model gave, so its size is a lower limit. Stiff vibrations are the harmonic ones above 1300 cm⁻¹, of the atoms around the reacting bonds alone. Bader's charges are left out where their basins were doubtful, and on a slab with covalent bonds between like atoms, where their signs can mislead. Löwdin's are on another scale, and are too positive by the electrons that their orbitals miss, as their mean shows. A slab's gap and edges are those of the whole thin slab at its k-points, surface states and underside included, so they aren't the material's own. Those points omit Γ, so they can overstate even the slab's gap, and serve only to compare states. Where a molecule has no bound empty level, its LUMO is a state of its box. The dipole is the whole cell's, and is positive where its positive end is on top.", "in_order": [{"state": "the surface before the step", "is": "a minimum", "lengths_Å": {"Si52–H76": 1.5}, "stiff_vibrations_per_cm": [2146, 2148, 2152], "bonded_neighbours_Å": {"Si52": "H76 1.50, Si59 2.34, Si57 2.34, Si47 2.35", "H76": "Si52 1.50"}, "loewdin_charges_e": {"Si52": 0.14, "H76": -0.05, "mean of all atoms": 0.04}, "gap_eV": {"r²SCAN+rVV10": 2.07, "HSE06-D3(BJ)": 2.5}, "band_edges_from_the_vacuum_eV": {"r²SCAN+rVV10": {"highest_filled": -5.3, "lowest_empty": -3.23}, "HSE06-D3(BJ)": {"highest_filled": -5.52, "lowest_empty": -3.02}}, "dipole_e_Å": 0.0}, {"state": "the arriving gas", "is": "a molecule of HfCl₄", "lengths_Å": {"Hf85–Cl86": 2.3}, "bonded_neighbours_Å": {"Hf85": "Cl89 2.30, Cl86 2.30, Cl88 2.30, Cl87 2.30", "Cl86": "Hf85 2.30"}, "loewdin_charges_e": {"Hf85": 1.18, "Cl86": -0.25, "mean of all atoms": 0.04}, "homo_lumo_gap_eV": {"r²SCAN+rVV10": 5.88, "HSE06-D3(BJ)": 6.82}}, {"state": "the adsorbed complex", "is": "a minimum off the path, the lowest that was found with the gas whole, which may lie at another site", "energy_eV": -0.37, "lengths_Å": {"Hf85–Cl86": 2.31, "Hf85–H76": 3.05, "Cl86–Si59": 3.82}, "stiff_vibrations_per_cm": [2085, 2154, 2157], "bonded_neighbours_Å": {"Si59": "H83 1.49, Si54 2.35, Si52 2.35, Si41 2.35", "H76": "Si52 1.50", "Hf85": "Cl88 2.30, Cl87 2.31, Cl89 2.31, Cl86 2.31", "Cl86": "Hf85 2.31"}, "loewdin_charges_e": {"Si59": 0.14, "H76": -0.09, "Hf85": 1.17, "Cl86": -0.25, "mean of all atoms": 0.04}, "gap_eV": {"r²SCAN+rVV10": 2.07, "HSE06-D3(BJ)": 2.5}, "dipole_e_Å": -0.06}, {"state": "the path's start", "is": "a minimum", "energy_eV": -0.24, "lengths_Å": {"H76–Cl86": 3.06, "Hf85–Si52": 5.08, "Si52–H76": 1.49, "Hf85–Cl86": 2.3}}, {"state": "saddle 1", "is": "a saddle", "energy_eV": 1.73, "lengths_Å": {"H76–Cl86": 1.32, "Hf85–Si52": 2.74, "Si52–H76": 2.65, "Hf85–Cl86": 2.89}, "angles_deg": {"Si52–H76–Cl86": 146, "Hf85–Cl86–H76": 68, "H76–Si52–Hf85": 60, "Cl86–Hf85–Si52": 85}, "imaginary_wavenumber_per_cm": 126, "stiff_vibrations_per_cm": [2163, 2164, 2455], "bonded_neighbours_Å": {"Si52": "Si59 2.37, Si57 2.37, Si47 2.40, Hf85 2.74", "H76": "Cl86 1.32", "Hf85": "Cl87 2.32, Cl89 2.32, Cl88 2.32, Cl86 2.89, Si52 2.74", "Cl86": "H76 1.32, Hf85 2.89"}, "loewdin_charges_e": {"Si52": -0.29, "H76": 0.23, "Hf85": 1.08, "Cl86": -0.09, "mean of all atoms": 0.04}, "gap_eV": {"r²SCAN+rVV10": 1.85, "HSE06-D3(BJ)": 2.33}, "dipole_e_Å": -0.27}, {"state": "intermediate 1", "is": "a minimum", "energy_eV": 1.48, "lengths_Å": {"H76–Cl86": 1.33, "Hf85–Si52": 2.73, "Si52–H76": 3.97, "Hf85–Cl86": 2.8}}, {"state": "intermediate 2", "is": "a minimum", "energy_eV": 1.48, "lengths_Å": {"H76–Cl86": 1.33, "Hf85–Si52": 2.73, "Si52–H76": 3.99, "Hf85–Cl86": 2.81}}, {"state": "saddle 2", "is": "a saddle", "energy_eV": 1.53, "lengths_Å": {"H76–Cl86": 1.29, "Hf85–Si52": 2.7, "Si52–H76": 4.64, "Hf85–Cl86": 3.38}, "angles_deg": {"Si52–H76–Cl86": 93, "Hf85–Cl86–H76": 90, "H76–Si52–Hf85": 51, "Cl86–Hf85–Si52": 106}, "imaginary_wavenumber_per_cm": 54, "stiff_vibrations_per_cm": [2158, 2163, 2752], "bonded_neighbours_Å": {"Si52": "Si59 2.37, Si57 2.37, Si47 2.38, Hf85 2.70", "H76": "Cl86 1.29", "Hf85": "Cl87 2.30, Cl89 2.32, Cl88 2.32, Si52 2.70", "Cl86": "H76 1.29"}, "loewdin_charges_e": {"Si52": -0.25, "H76": 0.26, "Hf85": 1.1, "Cl86": -0.14, "mean of all atoms": 0.04}, "gap_eV": {"r²SCAN+rVV10": 1.89, "HSE06-D3(BJ)": 2.38}, "dipole_e_Å": -0.18}, {"state": "the path's end", "is": "a minimum", "energy_eV": 1.42, "lengths_Å": {"H76–Cl86": 1.29, "Hf85–Si52": 2.66, "Si52–H76": 5.31, "Hf85–Cl86": 4.65}, "stiff_vibrations_per_cm": [2150, 2152, 2874], "bonded_neighbours_Å": {"Si52": "Si57 2.37, Si59 2.37, Si47 2.37, Hf85 2.66", "H76": "Cl86 1.29", "Hf85": "Cl89 2.29, Cl87 2.30, Cl88 2.32, Si52 2.66", "Cl86": "H76 1.29"}, "loewdin_charges_e": {"Si52": -0.26, "H76": 0.26, "Hf85": 1.1, "Cl86": -0.19, "mean of all atoms": 0.04}, "gap_eV": {"r²SCAN+rVV10": 1.89, "HSE06-D3(BJ)": 2.36}, "dipole_e_Å": -0.15}, {"state": "the surface after the step", "is": "a minimum", "lengths_Å": {"Hf85–Si52": 2.67}, "stiff_vibrations_per_cm": [2150, 2152], "bonded_neighbours_Å": {"Si52": "Si57 2.36, Si59 2.36, Si47 2.37, Hf85 2.67", "Hf85": "Cl89 2.30, Cl88 2.30, Cl87 2.31, Si52 2.67"}, "loewdin_charges_e": {"Si52": -0.26, "Hf85": 1.11, "mean of all atoms": 0.04}, "gap_eV": {"r²SCAN+rVV10": 1.94, "HSE06-D3(BJ)": 2.4}, "band_edges_from_the_vacuum_eV": {"r²SCAN+rVV10": {"highest_filled": -5.46, "lowest_empty": -3.52}, "HSE06-D3(BJ)": {"highest_filled": -5.69, "lowest_empty": -3.29}}, "dipole_e_Å": -0.12}, {"state": "the leaving gas", "is": "a molecule of HCl", "lengths_Å": {"H76–Cl86": 1.28}, "stiff_vibrations_per_cm": [2974], "bonded_neighbours_Å": {"H76": "Cl86 1.28", "Cl86": "H76 1.28"}, "loewdin_charges_e": {"H76": 0.28, "Cl86": -0.19, "mean of all atoms": 0.05}, "homo_lumo_gap_eV": {"r²SCAN+rVV10": 7.77, "HSE06-D3(BJ)": 8.29}}]}, "structures": {"about": "Positions in Å of the reacting groups and the atoms that hold them, with the vacuum along +z. The slab is periodic in its plane, so two bonded atoms may be printed a cell apart. The minima and saddles are r²SCAN+rVV10's.", "the path's start": "Si47 9.61 8.16 12.96; Si52 9.61 9.52 14.87; Si57 7.69 10.86 14.88; Si59 11.53 10.86 14.88; H76 9.61 8.61 16.06; Hf85 9.47 8.74 19.89; Cl86 9.61 6.86 18.57; Cl87 9.61 10.61 18.57; Cl88 7.47 8.74 21.02; Cl89 11.19 8.73 21.42", "saddle 1": "Si47 9.61 8.16 13.07; Si52 9.61 9.52 15.04; Si57 7.67 10.87 14.86; Si59 11.55 10.87 14.86; H76 9.61 7.37 16.60; Hf85 9.60 9.81 17.76; Cl86 9.60 6.92 17.84; Cl87 9.60 12.10 18.05; Cl88 7.54 9.38 18.76; Cl89 11.64 9.39 18.78", "saddle 2": "Si47 9.62 8.16 13.05; Si52 9.62 9.49 15.02; Si57 7.69 10.86 14.87; Si59 11.54 10.87 14.86; H76 8.49 5.73 17.49; Hf85 9.63 9.15 17.70; Cl86 9.55 5.81 18.23; Cl87 9.68 11.37 18.30; Cl88 7.52 8.53 18.41; Cl89 11.69 8.42 18.48", "the path's end": "Si47 9.61 8.14 13.02; Si52 9.61 9.51 14.96; Si57 7.68 10.88 14.85; Si59 11.54 10.88 14.85; H76 8.60 5.87 18.70; Hf85 9.61 9.30 17.61; Cl86 9.27 4.77 18.63; Cl87 9.60 11.46 18.40; Cl88 7.72 8.20 18.37; Cl89 11.49 8.21 18.34"}, "run_times": ["search for the step's paths with the learned potential PET-MAD and D3(BJ) (89 atoms): 2,818 s on 16 vCPUs (AMD EPYC).", "first guesses at the step's saddles with the learned potential PET-MAD and D3(BJ) (89 atoms): 236 s on 16 vCPUs (Intel Xeon).", "searches for saddles and their ends with a learned potential, and not DFT, 3 runs (89 atoms): 26 to 99 s each on one shared H100.", "turning groups about their bonds, with no energies: 2 s on 4 vCPUs (AMD EPYC).", "relaxations with a learned potential, and not DFT, 2 runs (87 to 89 atoms): 11 to 13 s each on one shared H100.", "checks of the proposed structures with the learned potential PET-MAD and D3(BJ), 2 runs (89 atoms): 15 to 139 s each on 8 vCPUs (AMD EPYC).", "r²SCAN+rVV10 relaxation in our DFT code, with the learned potential PET-MAD choosing the steps, 10 runs (84 to 89 atoms): 36 to 120 s each on 16 vCPUs (AMD EPYC, Intel Xeon).", "r²SCAN+rVV10 single point in our DFT code, with a search for lower electronic states, 16 runs (84 to 89 atoms): 64 to 286 s each on 16 vCPUs (AMD EPYC, Intel Xeon).", "r²SCAN+rVV10 relaxation of a molecule in our DFT code, with the learned potential PET-MAD choosing the steps, 2 runs (2 to 5 atoms): 16 s each on 8 vCPUs (AMD EPYC).", "r²SCAN+rVV10 single point of a molecule in our DFT code, with a search for lower electronic states, 2 runs (2 to 5 atoms): 12 to 28 s each on 8 vCPUs (AMD EPYC).", "r²SCAN+rVV10 search for saddles and their ends in our DFT code, with the learned potential PET-MAD choosing the steps (89 atoms): 2,569 s on 16 vCPUs (AMD EPYC).", "search for the lowest product with the learned potential PET-MAD and D3(BJ) (89 atoms): 233 s on 16 vCPUs (AMD EPYC).", "rev-vdW-DF2 single point of a molecule in our DFT code, with a search for lower electronic states, 2 runs (2 to 5 atoms): 20 to 38 s each on 8 vCPUs (AMD EPYC, Intel Xeon).", "RPBE single point of a molecule in our DFT code, with a search for lower electronic states, 2 runs (2 to 5 atoms): 5 to 10 s each on 8 vCPUs (AMD EPYC).", "HSE06-D3(BJ) single point of a molecule in our DFT code, with a search for lower electronic states, 2 runs (2 to 5 atoms): 24 to 31 s each on 8 vCPUs (AMD EPYC, Intel Xeon).", "ωB97M-V single point of a molecule in our DFT code, with a search for lower electronic states, 2 runs (2 to 5 atoms): 21 to 48 s each on 8 vCPUs (AMD EPYC).", "rev-vdW-DF2 single point in our DFT code, with a search for lower electronic states (84 atoms): 55 s on 16 vCPUs (AMD EPYC).", "RPBE single point in our DFT code, with a search for lower electronic states (84 atoms): 124 s on 16 vCPUs (AMD EPYC).", "HSE06-D3(BJ) single point in our DFT code, with a search for lower electronic states (84 atoms): 16 s on one H200.", "ωB97M-V single point in our DFT code, with a search for lower electronic states (84 atoms): 40 s on one H200.", "rev-vdW-DF2 single points on 5 structures in our DFT code, with a search for lower electronic states (89 atoms): 242 s on 16 vCPUs (AMD EPYC).", "RPBE single points on 5 structures in our DFT code, with a search for lower electronic states (89 atoms): 336 s on 16 vCPUs (AMD EPYC).", "HSE06-D3(BJ) single points on 5 structures in our DFT code, with a search for lower electronic states (89 atoms): 61 s on one H200.", "ωB97M-V single points on 5 structures in our DFT code, with a search for lower electronic states (89 atoms): 216 s on one H200.", "r²SCAN+rVV10 force constants by finite differences in our DFT code, 6 runs (84 to 89 atoms): 220 to 1,187 s each on 16 vCPUs (AMD EPYC).", "r²SCAN+rVV10 force constants by finite differences in our DFT code, 2 runs (2 to 5 atoms): 57 to 83 s each on 8 vCPUs (AMD EPYC, Intel Xeon)."]}